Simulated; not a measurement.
{"material": "amorphous SiO₂/largely crystalline HfO₂ with an oxide layer of 75% Li and 25% Y", "family": "dipole layers between amorphous silica and largely crystalline hafnia", "design": {"dopant": "Y", "codopant": "Li", "share": 75}, "added_cations_1e14_per_cm2": {"Li": 5.44, "Y": 1.81}, "method": "Learned potentials made this structure. NEP89 quenched the two films, and PET-MAD relaxed them, and then, with every mass set to 25 u, melted the middle of the stack at 5000 K, held it at 3200 K for 4.5 ps, cooled it to 1400 K in 9 ps and then to 100 K, and relaxed it. r²SCAN at 500 eV (PAW, Γ point, dipole correction) then relaxed it for up to 12 steps, towards 0.12 eV/Å. Atoms tagged 0 stayed where the potentials put them, and those tagged 2 moved as one body. The undoped stacks' and crystalline oxides' values were calculated beforehand in the DFT code, with the same PAW files. A threshold shift is the vacuum step of a blank, which is the same stack with a layer of HfO₂, less this stack's.", "check_against_measurements": "This method missed its check: for six elements, differences between mean shifts were 0.32 V off, where 0.25 was allowed and predicting no change gives 0.44. That supports a large change's direction, and not its size. The other quantities are unchecked. No measured shift was compared for Li. Measured with Y alone, in other stacks: −0.14 V for 0.1 nm of its oxide, and −0.22 V for 0.7 nm (Zheng et al., IEEE Transactions on Electron Devices, 2022).", "limits": "There is no silicon channel, gate metal or fixed charge, and the layer was put at the interface by hand. The potentials have no explicit long-range electrostatics. PET-MAD's energies favour large dipoles more than r²SCAN's do, so it probably exaggerates differences between layers. The slab's free faces can set its gap. The melt's height is fixed by an assumed volume for each oxide, which the added thickness mostly repeats.", "note": "This is one small glass. Its step scatters from glass to glass by 0.6 to 1.2 V, depending on the layer, so only the mean of many is a prediction. A state's shares are as the DFT code divides it among the atoms, and another division would give other shares.", "zero_of_the_shifts": "The blank only adds HfO₂ to HfO₂, which should shift nothing, yet its vacuum step lies 0.26 ± 0.05 V from that of the stack with no layer, for an unknown cause. So the zero of these shifts is unsure by about that much, and those from the blank were mostly more negative than the measured ones.", "threshold_shift_of_all_cells_V": {"mean": -0.751, "standard_error": 0.082, "cells": 127, "mean_from_the_stack_with_no_layer": -0.49}, "r2SCAN": {"vacuum_step_hafnia_less_silica_eV": -1.087, "slab_gap_eV": 3.995, "highest_filled_state_shares": {"O": 0.92, "Si": 0.01, "Hf": 0.05, "Li": 0.0, "Y": 0.02}, "lowest_empty_state_shares": {"O": 0.4, "Si": 0.0, "Hf": 0.6, "Li": 0.0, "Y": 0.0}, "threshold_shift_V": -0.341, "largest_force_left_eV_per_angstrom": 0.113, "dopants": {"Li": {"effective_coordination_number": 3.42, "oxygen_bond_angstrom": 2.011, "share_of_its_oxygens_on_Si": 0.65, "share_of_its_oxygens_on_Hf": 0.5}, "Y": {"effective_coordination_number": 4.65, "oxygen_bond_angstrom": 2.218, "share_of_its_oxygens_on_Si": 0.6, "share_of_its_oxygens_on_Hf": 0.4}}, "Si_O_Si_bridges": 42, "oxygens_on_one_Si": 12, "O_O_bonds": 0}, "structure_from_the_learned_potentials": {"cell_angstrom": [10.5, 10.5, 28.0], "elements": "O Si Si Si O O O Si O O O Si Si O Si O Si Si Si O Si O O Si O O O Si Si O O O O O Si O O Si O O Si O O O O Si O O Si O O O O Si O Si O O O Si Si O O Si O O O O O O O O O O O O O O O Hf O O O Hf O O O Hf O O Hf O Hf O O O O Hf O O O Hf O O Hf O O Hf Hf Hf O O O Hf O Hf O O O O O Hf Hf Hf Hf O O O Hf Hf O O Hf O O O Hf Hf Hf O Hf O O O Li O Y Y Li Li Li Li O O O Li O O", "tags": "00111100000110111001000110100110001110100111110011010100111110001101111012212111111212121221211121122221122121122121221212122111122212221121222111111111111111", "positions_angstrom": [[3.377, 3.662, 5.924], [4.443, 4.417, 6.908], [7.232, 6.65, 9.062], [7.587, 10.054, 13.473], [9.552, 6.213, 11.442], [0.57, 7.619, 13.824], [4.053, 10.207, 8.373], [3.452, 9.07, 7.37], [10.32, 10.194, 5.738], [0.429, 7.787, 7.021], [9.6, 4.135, 7.236], [3.315, 6.927, 12.556], [5.092, 0.646, 9.236], [0.727, 4.237, 5.28], [4.95, 0.454, 14.389], [7.363, 8.47, 13.564], [0.922, 8.651, 12.602], [1.226, 7.245, 8.369], [0.24, 4.218, 8.354], [1.83, 5.862, 15.356], [5.361, 7.169, 6.852], [0.87, 9.965, 8.192], [9.397, 2.346, 5.247], [9.713, 7.54, 10.58], [0.532, 1.366, 10.144], [4.699, 8.564, 6.466], [8.411, 2.022, 10.49], [9.644, 3.925, 5.649], [10.428, 0.563, 8.868], [10.087, 8.707, 11.686], [9.051, 10.34, 9.424], [4.219, 6.012, 6.785], [7.773, 5.666, 7.88], [6.551, 6.678, 5.86], [2.093, 0.247, 14.304], [5.17, 3.833, 10.854], [10.263, 3.805, 9.835], [0.819, 9.331, 6.692], [5.08, 9.765, 15.502], [2.749, 7.837, 8.208], [1.814, 3.294, 6.127], [8.385, 7.667, 9.608], [1.701, 1.728, 14.798], [4.003, 7.375, 13.911], [4.975, 1.788, 15.304], [1.062, 6.05, 13.989], [6.019, 4.172, 6.515], [0.948, 5.666, 8.466], [7.951, 0.432, 10.488], [5.72, 2.03, 8.606], [9.992, 1.498, 7.614], [1.121, 10.196, 13.106], [1.41, 1.772, 5.716], [4.758, 3.011, 9.548], [2.364, 9.515, 6.242], [7.235, 5.285, 6.37], [4.335, 6.296, 11.45], [4.014, 1.588, 10.159], [0.547, 7.768, 9.699], [9.948, 2.498, 10.782], [5.652, 5.316, 11.439], [4.112, 3.984, 8.433], [5.928, 7.349, 8.38], [10.37, 1.303, 6.033], [6.699, 5.81, 10.302], [10.335, 2.835, 12.27], [1.483, 3.366, 7.725], [6.402, 0.03, 10.006], [2.351, 8.175, 11.95], [6.446, 5.278, 12.811], [10.32, 5.053, 13.812], [8.346, 4.826, 5.254], [9.949, 9.515, 17.424], [3.309, 5.36, 20.936], [10.308, 0.109, 20.933], [8.611, 1.492, 18.998], [6.808, 7.888, 20.745], [3.403, 4.072, 16.963], [3.315, 6.73, 17.165], [3.294, 7.973, 18.712], [5.028, 6.686, 19.158], [1.455, 1.408, 19.051], [10.318, 1.492, 16.894], [10.309, 3.886, 22.321], [1.7, 9.146, 18.484], [8.557, 2.593, 22.693], [8.457, 7.21, 19.012], [1.558, 1.223, 21.215], [2.034, 9.751, 15.588], [5.057, 7.845, 22.701], [3.309, 3.885, 22.318], [4.774, 9.249, 18.386], [5.06, 1.222, 21.215], [8.669, 4.048, 18.572], [1.56, 6.671, 19.106], [6.892, 1.666, 17.034], [3.307, 2.634, 20.732], [8.554, 0.4, 16.823], [5.047, 3.986, 18.945], [1.562, 5.033, 22.752], [3.308, 0.107, 20.93], [8.558, 6.478, 21.232], [1.558, 2.592, 22.686], [6.649, 4.339, 17.007], [1.584, 5.373, 17.315], [8.559, 10.289, 22.749], [10.309, 5.362, 20.94], [6.63, 8.006, 18.487], [10.307, 9.142, 22.328], [1.387, 0.208, 17.297], [10.323, 6.436, 17.237], [5.058, 2.591, 22.687], [10.301, 2.638, 20.734], [8.68, 4.946, 16.56], [5.059, 5.032, 22.751], [10.325, 7.874, 18.557], [10.299, 7.889, 20.746], [8.556, 7.846, 22.707], [7.125, 9.708, 17.581], [6.807, 2.636, 20.733], [6.122, 7.005, 16.91], [8.558, 1.226, 21.218], [6.897, 2.951, 18.629], [5.06, 6.474, 21.229], [6.81, 3.885, 22.32], [6.168, 0.378, 13.355], [5.145, 1.482, 19.044], [8.442, 3.394, 15.315], [5.254, 0.392, 17.226], [3.308, 9.141, 22.324], [6.81, 5.361, 20.937], [1.56, 10.288, 22.746], [10.32, 2.824, 18.548], [5.057, 10.288, 22.747], [1.556, 7.846, 22.699], [8.56, 5.034, 22.753], [4.989, 5.409, 17.475], [3.333, 2.778, 18.631], [6.808, 9.14, 22.327], [1.592, 3.927, 18.821], [1.558, 6.475, 21.229], [6.809, 0.108, 20.933], [3.306, 7.886, 20.744], [8.249, 6.338, 15.368], [2.557, 0.919, 11.317], [3.546, 0.34, 13.543], [8.223, 6.432, 13.31], [10.317, 2.922, 14.532], [3.294, 2.606, 15.626], [2.939, 7.624, 15.407], [6.63, 2.896, 15.479], [0.207, 4.811, 11.839], [8.207, 10.468, 12.006], [3.26, 1.196, 17.261], [0.147, 3.982, 16.689], [5.688, 7.957, 14.759], [8.401, 0.168, 14.8], [2.122, 5.755, 12.762]]}, "structure_after_r2SCAN": {"cell_angstrom": [10.5, 10.5, 28.0], "elements": "O Si Si Si O O O Si O O O Si Si O Si O Si Si Si O Si O O Si O O O Si Si O O O O O Si O O Si O O Si O O O O Si O O Si O O O O Si O Si O O O Si Si O O Si O O O O O O O O O O O O O O O Hf O O O Hf O O O Hf O O Hf O Hf O O O O Hf O O O Hf O O Hf O O Hf Hf Hf O O O Hf O Hf O O O O O Hf Hf Hf Hf O O O Hf Hf O O Hf O O O Hf Hf Hf O Hf O O O Li O Y Y Li Li Li Li O O O Li O O", "tags": "00111100000110111001000110100110001110100111110011010100111110001101111012212111111212121221211121122221122121122121221212122111122212221121222111111111111111", "positions_angstrom": [[3.377, 3.662, 5.924], [4.443, 4.417, 6.908], [7.198, 6.63, 9.064], [7.322, 10.071, 13.385], [9.444, 6.183, 11.35], [0.38, 7.636, 13.784], [4.053, 10.207, 8.373], [3.452, 9.07, 7.37], [10.32, 10.194, 5.738], [0.429, 7.787, 7.021], [9.6, 4.135, 7.236], [3.102, 6.919, 12.489], [5.086, 0.649, 9.222], [0.727, 4.237, 5.28], [4.68, 0.479, 14.254], [7.111, 8.491, 13.441], [0.728, 8.665, 12.559], [1.226, 7.245, 8.369], [0.24, 4.218, 8.354], [1.578, 5.812, 15.264], [5.361, 7.169, 6.852], [0.87, 9.965, 8.192], [9.397, 2.346, 5.247], [9.643, 7.515, 10.515], [0.515, 1.368, 10.149], [4.699, 8.564, 6.466], [8.383, 2.021, 10.436], [9.644, 3.925, 5.649], [10.428, 0.563, 8.868], [9.911, 8.688, 11.625], [9.049, 10.333, 9.42], [4.219, 6.012, 6.785], [7.773, 5.666, 7.88], [6.551, 6.678, 5.86], [1.817, 0.285, 14.234], [5.091, 3.849, 10.85], [10.253, 3.799, 9.825], [0.819, 9.331, 6.692], [4.791, 9.8, 15.376], [2.749, 7.837, 8.208], [1.814, 3.294, 6.127], [8.333, 7.681, 9.546], [1.41, 1.757, 14.728], [3.777, 7.337, 13.855], [4.663, 1.821, 15.147], [0.821, 6.05, 13.904], [6.019, 4.172, 6.515], [0.948, 5.666, 8.466], [7.925, 0.432, 10.454], [5.709, 2.04, 8.603], [9.992, 1.498, 7.614], [0.849, 10.209, 13.057], [1.41, 1.772, 5.716], [4.737, 3.002, 9.547], [2.364, 9.515, 6.242], [7.235, 5.285, 6.37], [4.139, 6.291, 11.384], [4.017, 1.578, 10.165], [0.504, 7.766, 9.68], [9.915, 2.491, 10.761], [5.495, 5.356, 11.413], [4.112, 3.984, 8.433], [5.928, 7.349, 8.38], [10.37, 1.303, 6.033], [6.605, 5.854, 10.325], [10.242, 2.848, 12.254], [1.483, 3.366, 7.725], [6.394, 0.009, 9.948], [2.167, 8.204, 11.919], [6.224, 5.335, 12.817], [10.052, 5.089, 13.738], [8.346, 4.826, 5.254], [9.597, 9.574, 17.347], [2.931, 5.413, 20.829], [9.93, 0.162, 20.826], [8.25, 1.532, 18.887], [6.43, 7.941, 20.639], [3.052, 4.1, 16.878], [2.959, 6.774, 17.077], [2.925, 8.02, 18.612], [4.662, 6.733, 19.053], [1.078, 1.446, 18.933], [9.96, 1.548, 16.762], [9.931, 3.939, 22.215], [1.34, 9.19, 18.371], [8.179, 2.646, 22.586], [8.093, 7.24, 18.896], [1.18, 1.276, 21.108], [1.773, 9.792, 15.516], [4.68, 7.898, 22.594], [2.931, 3.938, 22.211], [4.404, 9.286, 18.265], [4.682, 1.275, 21.109], [8.305, 4.088, 18.475], [1.192, 6.717, 19.002], [6.528, 1.715, 16.928], [2.929, 2.687, 20.625], [8.192, 0.445, 16.757], [4.686, 4.037, 18.855], [1.184, 5.086, 22.645], [2.93, 0.16, 20.823], [8.18, 6.531, 21.126], [1.18, 2.645, 22.579], [6.29, 4.383, 16.907], [1.227, 5.413, 17.228], [8.181, 10.342, 22.642], [9.931, 5.415, 20.833], [6.261, 8.043, 18.383], [9.93, 9.195, 22.221], [1.022, 0.25, 17.197], [9.992, 6.508, 17.107], [4.681, 2.644, 22.581], [9.923, 2.691, 20.628], [8.308, 5.003, 16.452], [4.681, 5.085, 22.644], [9.963, 7.918, 18.446], [9.922, 7.942, 20.64], [8.178, 7.899, 22.601], [6.761, 9.752, 17.5], [6.429, 2.689, 20.626], [5.776, 7.041, 16.809], [8.18, 1.278, 21.111], [6.529, 2.998, 18.523], [4.683, 6.527, 21.122], [6.432, 3.938, 22.214], [5.882, 0.365, 13.196], [4.786, 1.528, 18.934], [8.102, 3.465, 15.203], [4.899, 0.422, 17.122], [2.931, 9.194, 22.218], [6.433, 5.414, 20.831], [1.182, 10.341, 22.64], [9.955, 2.874, 18.445], [4.68, 10.34, 22.64], [1.178, 7.899, 22.593], [8.182, 5.087, 22.646], [4.625, 5.446, 17.377], [2.973, 2.818, 18.524], [6.431, 9.193, 22.22], [1.226, 3.971, 18.727], [1.181, 6.528, 21.123], [6.432, 0.16, 20.826], [2.928, 7.938, 20.637], [7.932, 6.412, 15.262], [2.672, 0.887, 11.48], [3.256, 0.38, 13.411], [8.027, 6.475, 13.212], [10.01, 2.958, 14.503], [2.997, 2.627, 15.542], [2.68, 7.612, 15.323], [6.291, 2.954, 15.378], [0.078, 4.797, 11.784], [8.076, 10.516, 11.997], [2.914, 1.246, 17.161], [-0.222, 4.042, 16.605], [5.464, 7.943, 14.707], [8.052, 0.193, 14.742], [1.877, 5.772, 12.663]]}, "run_times": ["melt and quench of 2 cells with the learned potential PET-MAD, 64 runs (158 atoms): 1,985 to 5,179 s each on 4 vCPUs (AMD EPYC, Intel Xeon).", "r²SCAN relaxation, 127 runs (158 atoms): 90 to 595 s each on 16 vCPUs (AMD EPYC, Intel Xeon).", "HSE06 single point, 4 runs (158 atoms): 403 to 1,016 s each on 16 vCPUs (AMD EPYC, Intel Xeon)."]}